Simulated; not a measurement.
{"formula": "InAs3O9", "space_group": "Cc", "property": "Seebeck coefficient against doping and temperature", "of": {"carriers": "electrons"}, "method": {"name": "Boltzmann equation at a constant relaxation time, on r²SCAN's bands with spin–orbit coupling", "program": "The DFT code and BoltzTraP2 26.3.1", "known_error": "In our only tests with gaps over 1 eV in r²SCAN, on three oxides and TiCoSb, whose gaps reach 2.2 eV, it fell short of all 14 measured coefficients, typically by a third."}, "notes": ["BoltzTraP2 interpolated the bands from 129 k-points that symmetry leaves distinct, and misses further points near the edges by about 1 meV.", "Each mass is that of one parabolic band with as many electrons and the same conductivity or Seebeck coefficient.", "The values without an axis are for grains of all orientations side by side. In so low a symmetry the axes are the conductivity's principal ones, which are found anew at each doping and temperature.", "While one sign of carrier conducts, the coefficient depends on how the relaxation time changes with energy, and not on its length. The second set of values has scattering in proportion to the density of states, which in doped crystals missed measurements by more, nearly always falling short, and sometimes had the wrong sign.", "The highest power factor is sought among the dopings of 10¹⁷ to 10²¹ per cm³ that give the coefficient the carriers' own sign, and leave the Fermi level within 0.5 eV of the gap.", "Doping only moves the Fermi level in the static crystal's bands, which is crude at 10²¹ per cm³. Phonon drag and polarons are left out, and whether the crystal can be so doped or so heated isn't calculated.", "The remaining notes are on the crystal's structure and ground state.", "The gap in r²SCAN is typically 20 to 30% too narrow, by our tests."], "caution": "Some of these results are doubtful; see the notes after them.", "values": {"net_doping_per_cm3": [1e+18, 1e+19, 1e+20, 1e+21], "seebeck_coefficient_microvolt_per_K": {"300 K": [-398, -208, -66, null], "600 K": [-488, -293, -120, null], "900 K": [-542, -346, -163, null]}, "seebeck_coefficient_with_scattering_by_density_of_states_microvolt_per_K": {"300 K": [-348, -164, -41, null], "600 K": [-438, -245, -82, null], "900 K": [-490, -294, -117, null]}, "seebeck_coefficient_by_axis_microvolt_per_K": {"best conducting": {"300 K": [-398, -208, -66, null], "600 K": [-488, -293, -121, null], "900 K": [-542, -346, -162, null]}, "second": {"300 K": [-398, -208, -66, null], "600 K": [-488, -293, -121, null], "900 K": [-543, -346, -164, null]}, "third": {"300 K": [-398, -208, -66, null], "600 K": [-488, -293, -120, null], "900 K": [-542, -345, -162, null]}}, "conductivity_over_relaxation_time_1e18_per_ohm_m_s": {"300 K": [0.058, 0.58, 5.5, null], "600 K": [0.056, 0.56, 5.4, null], "900 K": [0.054, 0.54, 5.2, null]}, "conductivity_over_relaxation_time_by_axis_1e18_per_ohm_m_s": {"best conducting": {"300 K": [0.061, 0.6, 5.7, null], "600 K": [0.059, 0.58, 5.6, null], "900 K": [0.056, 0.56, 5.4, null]}, "second": {"300 K": [0.059, 0.59, 5.5, null], "600 K": [0.057, 0.57, 5.4, null], "900 K": [0.055, 0.55, 5.3, null]}, "third": {"300 K": [0.055, 0.54, 5.2, null], "600 K": [0.053, 0.53, 5.0, null], "900 K": [0.051, 0.51, 4.9, null]}}, "fermi_level_above_the_conduction_band_bottom_eV": {"300 K": [-0.05, 0.02, 0.16, null], "600 K": [-0.16, -0.04, 0.14, null], "900 K": [-0.29, -0.11, 0.12, null]}, "conductivity_mass_in_electron_masses": {"300 K": [0.49, 0.49, 0.51, null], "600 K": [0.5, 0.5, 0.53, null], "900 K": [0.52, 0.52, 0.54, null]}, "seebeck_mass_in_electron_masses": {"300 K": [0.47, 0.48, 0.49, null], "600 K": [0.48, 0.48, 0.49, null], "900 K": [0.49, 0.49, 0.49, null]}, "highest_power_factor_over_relaxation_time_1e10_W_per_m_K2_s": {"300 K": 2.8, "600 K": 7.8, "900 K": 14}, "doping_at_that_power_factor_per_cm3": {"300 K": 3e+19, "600 K": 8e+19, "900 K": 2e+20}, "seebeck_coefficient_at_that_power_factor_microvolt_per_K": {"300 K": -130, "600 K": -135, "900 K": -134}, "gap_of_these_bands_eV": 3.35}, "structure": {"cell": {"a": 14.085, "b": 6.863, "c": 10.037, "beta": 128.02}, "sites": [["In", "4a", 0, 0.2338, 0], ["As", "4a", 0.1374, 0.4209, 0.8239], ["As", "4a", 0.2591, 0.0596, 0.7786], ["As", "4a", 0.3616, 0.393, 0.6772], ["O", "4a", 0.0302, 0.3335, 0.8267], ["O", "4a", 0.0985, 0.4853, 0.1458], ["O", "4a", 0.1301, -0.0002, 0.0969], ["O", "4a", 0.2202, 0.4024, 0.4793], ["O", "4a", 0.2457, 0.2408, 0.8896], ["O", "4a", 0.3417, 0.1062, 0.423], ["O", "4a", 0.3522, 0.161, 0.7378], ["O", "4a", 0.3628, 0.4449, 0.2987], ["O", "4a", 0.4773, 0.3903, 0.6751]], "relaxed_in": "r²SCAN", "starting_structure": "a calculated one from the Alexandria database"}, "ground_state": {"method": "r²SCAN", "program": "dft", "energy_above_hull_meV_per_atom": 22, "magnetic_order": "none"}, "notes_on_the_results": {"notes": ["The bands have a gap of 3.35 eV, against a gap of 3.35 eV without spin–orbit coupling.", "Within 0.3 eV of their bottom, the conduction bands have minima at Γ (one valley).", "A null Seebeck coefficient at one doping is where the Fermi level would lie over 0.5 eV beyond the gap, which wasn't calculated."]}, "run_times": {"this_property": ["r²SCAN+SOC single point with band energies, 3 runs (26 atoms, 30 k-points): from 79 s (bands at 42 k-points) to 2.4 min (bands at 76 k-points) on 16 vCPUs (Intel Xeon), summing to 5.5 min.", "BoltzTraP2, band interpolation and Boltzmann transport (26 atoms, 40 bands, 129 irreducible k-points): 10 s on 4 vCPUs (Intel Xeon).", "BoltzTraP2, band interpolation and search for valleys (26 atoms, 40 bands, 129 irreducible k-points): 3 s on 4 vCPUs (Intel Xeon).", "Together these used 88 vCPU-minutes."]}}